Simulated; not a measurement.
{"formula": "Ce2SnAt2", "space_group": "R-3m", "property": "effective masses", "method": {"name": "r²SCAN+rVV10 without spin–orbit coupling or phonons, as the bare bands' conductivity masses, averaged over each edge's carriers at 300 K", "program": "The DFT code and BoltzTraP2 26.3.1"}, "notes": ["A carrier's mass is the harmonic mean over directions.", "The distance to the next band is the least at one k-point, among the states within 0.1 eV of the edge.", "The masses are averaged over magnetic domains.", "The moments are held in their order, which a real crystal may have lost at 300 K. Another order, even of nearly the same energy, can halve or double a heavy mass.", "Values are capped at 50 mₑ. A heavier mass is only rough, and the interpolation's noise can make it far too light.", "The remaining notes are on the crystal's structure and ground state.", "Nearly all the compounds of At from which the hull is built are copies of like elements' compounds, so a missing competing phase is likelier than usual.", "r²SCAN leaves the 4f electron of trivalent Ce at the Fermi level, which can make an insulator a metal. A partly filled 4f shell has several states in r²SCAN, and a calculation can end in one that is up to 0.1 eV per atom above the lowest. Spin–orbit coupling, left out unless a result names it, is strong in At. In our r²SCAN tests it raised four astatides' formation energies by 0.2 eV per At atom, lowered KAtF₄'s by as much, and narrowed the astatides' gaps by up to 0.9 eV.", "Beside the open 4f shell of trivalent Ce, Eu or Yb, the gap in r²SCAN+rVV10 usually opens at the 4f levels, and was 4 to 8 times too narrow in our tests on five oxides.", "With spin–orbit coupling a gap in r²SCAN+rVV10 is usually too narrow, so it needn't be nearer the real one than the gap without.", "r²SCAN+rVV10 can choose the wrong magnetic order, or give one to a crystal that really has none."], "caution": "Some of these results are doubtful; see the notes after them.", "values": {"electron_mass_mₑ": 0.55, "electron_masses_by_direction_mₑ": {"in the ab plane": 0.37, "along c": "over 50"}, "electron_density_of_states_mass_mₑ": 2.5, "effective_density_of_conduction_states_at_300_K_per_cm3": 1e+20, "distance_to_the_next_conduction_band_of_its_spin_eV": 0.0, "hole_mass_mₑ": "over 50", "hole_masses_by_direction_mₑ": {"in the ab plane": "over 50", "along c": "over 50"}, "hole_density_of_states_mass_mₑ": 25, "effective_density_of_valence_states_at_300_K_per_cm3": 3.2e+21, "distance_to_the_next_valence_band_of_its_spin_eV": 0.0}, "structure": {"cell": {"a": 4.593, "c": 33.262}, "sites": [["Ce", "6c", 0, 0, 0.3867], ["Sn", "3a", 0, 0, 0], ["At", "6c", 0, 0, 0.2175]], "relaxed_in": "r²SCAN+rVV10", "starting_structure": "a guess, made by putting other elements into another crystal's structure, with its cell estimated from like compounds, by learned potentials and a fit to DFT's volumes"}, "ground_state": {"method": "r²SCAN+rVV10", "program": "dft", "energy_above_hull_meV_per_atom": 0, "magnetic_order": "antiferromagnetic", "kind_of_order_is_decided_in_this_method": false}, "notes_on_the_results": {"notes": ["Spin–orbit coupling, which is left out, takes much of r²SCAN+rVV10's gap, so the real masses may be far from these, and even several times lighter.", "Electrons: 0.37 mₑ in the ab plane and 110 along c, with a harmonic mean of 0.55. Their density-of-states mass, with all bands and valleys, is 2.54 mₑ. At the edge's own wavevector, the next band of its spin lies 0.58 eV higher. Among the states within 0.1 eV of the edge, that vertical distance falls to zero.", "Holes: 50 mₑ in the ab plane and 1300 along c, with a harmonic mean of 74. Their density-of-states mass, with all bands and valleys, is 25.5 mₑ. At the edge's own wavevector, the next band of its spin lies 0.03 eV lower. Among the states within 0.1 eV of the edge, that vertical distance falls to zero.", "HSE06 puts a band edge in another valley, so the masses may differ from these.", "The conduction band may be cerium's 4f, which r²SCAN misplaces.", "The magnetic cell is twice as large as the crystal's primitive cell. That folds the bands, so the next band can be the same one, brought from another wavevector.", "The remaining notes are on the crystal's structure and ground state.", "One compound that might be among its lowest competing phases, Ce₁₁Sn₁₀ (structure by analogy, space group I4/mmm, with 42 atoms in its primitive cell), went uncalculated, so the energy above the hull may be too low.", "The magnetic order is undecided, since the states that were compared may fill their orbitals differently."], "on_the_method": {"known_error": "We have no test on magnets or on bands as narrow as its holes', whose masses depend strongly on the functional, and whose real carriers often hop as small polarons."}}, "run_times": {"this_property": ["r²SCAN+rVV10 single point with band energies, 7 runs (10 atoms, 96 k-points, spin-polarised): from 1.7 min (bands at 260 k-points) to 6.0 min (bands at 320 k-points) on 16 vCPUs, summing to 24 min.", "BoltzTraP2, band interpolation and Boltzmann transport (10 atoms, 16 bands, 814 irreducible k-points): 32 s on 4 vCPUs (Intel Xeon).", "Together these used 6.3 vCPU-hours."]}}